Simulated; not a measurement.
{"formula": "U2Fe3Ge", "space_group": "P6_3/mmc", "property": "magnetic ground state among collinear orders", "method": {"name": "r²SCAN", "program": "dft", "known_error": "On compounds of Ce, Yb and the actinides in our tests, it told rightly whether a magnet has a net moment or is an antiferromagnet in 29 of 41, and gave moments to 30 of 43 that have no magnetic order."}, "notes": ["The moments are spins alone, and a site's is that within a sphere whose radius is about 0.4 of its atom's shortest bond.", "The values with spin–orbit coupling rest on a further run, with no atom moved and the spins started along c. All the others leave it out.", "Moments that are too large can reverse the polarisation's sign, as they do in iron.", "r²SCAN puts the magnetic metals Cr, Fe and Co too low in energy beside many of their compounds, so one that has been made can seem unstable, most of all where that element is among its competing phases.", "A partly filled 5f shell has several states in r²SCAN, and a calculation can end in one that is up to 0.1 eV per atom above the lowest, with another gap and another ranking of the magnetic orders. In our tests, r²SCAN's volumes for metals with moments on uranium ran from 4% too small to 7% too large.", "The moments on uranium are the spins alone, without the orbital moment, which opposes the spin and is usually as large or larger. The real moments on uranium, and their order, may be quite different, and in many such metals they vanish.", "In our tests r²SCAN made most magnetic metals' net moments too large, a few by over half. A weak moment can be several times too large, and even a large one may not be real.", "DFT can miss strong correlation in the 5f bands of uranium, so the real states at the Fermi level may be quite different."], "caution": "Some of these results are doubtful; see the notes after them.", "values": {"magnetic_order": "ferrimagnetic", "kind_of_order_is_decided_in_this_method": true, "net_moment_μB_per_formula_unit": 1.99, "magnetisation_T": 0.25, "site_moments_μB": {"U": -1.77, "Fe": 2.33}, "spin_polarisation_at_fermi_level_percent": -44, "with_spin_orbit": {"sizes_of_spin_moments_μB": {"U": 1.62, "Fe": 2.28}, "net_spin_moment_μB_per_formula_unit": 2.13}, "without_it_on_the_same_k_points": {"sizes_of_spin_moments_μB": {"U": 1.78, "Fe": 2.33}, "net_spin_moment_μB_per_formula_unit": 1.95}, "list_of_orders": [{"order": "the ground state's order (spins opposed in none of the Fe–Fe pairs at 2.52 Å, none of the U–U pairs at 2.68 Å, none of the Fe–Fe pairs at 2.68 Å, all of the Fe–U pairs at 2.92 Å, all at 3.05 Å and none of the U–U pairs at 3.29 Å)", "energy_meV_per_magnetic_atom": 0}, {"order": "spins opposed in none of the Fe–Fe pairs at 2.52 Å, none of the U–U pairs at 2.68 Å, none of the Fe–Fe pairs at 2.68 Å, all of the Fe–U pairs at 2.92 Å, none at 3.05 Å and all of the U–U pairs at 3.29 Å", "energy_meV_per_magnetic_atom": 30}, {"order": "spins opposed in none of the Fe–Fe pairs at 2.52 Å, half of the U–U pairs at 2.68 Å, none of the Fe–Fe pairs at 2.68 Å, 3/4 of the Fe–U pairs at 2.92 Å, 1/4 at 3.05 Å and half of the U–U pairs at 3.29 Å (0.8 to 1.6 μB on U)", "energy_meV_per_magnetic_atom": 47}]}, "measured": ["The measured magnetic order of its U atoms is ferromagnetic, by magnetisation measurements, on a single crystal (Lin et al., arXiv:2405.12905, 2024).", "The measured net moment is about 0.9 μB per formula unit, at 10 K, by magnetisation measurements, on a single crystal (Lin et al., arXiv:2405.12905, 2024). In U the orbital moment opposes the spin and is often the larger, so the measured moment can't be compared with a calculated spin, and any nearness of the two is chance.", "A real order can be non-collinear, or repeat over a longer distance than any of the few arrangements that are calculated.", "A measured moment includes the orbital part, which a calculation without spin–orbit coupling leaves out.", "Measured: net moment 0.15 μB/atom (roughly, at 10 K, by magnetisation measurements, on a single crystal).", "Measured: ordered moment 0.5 μB (hexagonal ternary Laves phase with Kagome lattice, for U, earlier magnetization measurements).", "Measured: saturation moment per atom 0.1667 μB (2 K, magnetisation)."], "structure": {"cell": {"a": 5.193, "c": 8.04}, "sites": [["U", "4f", "1/3", "2/3", 0.0836], ["Fe", "6h", 0.8282, 0.6564, 0.25], ["Ge", "2a", 0, 0, 0]], "relaxed_in": "r²SCAN", "starting_structure": "a calculated one from the Materials Project"}, "ground_state": {"method": "r²SCAN", "program": "dft", "energy_above_hull_meV_per_atom": 11}, "notes_on_the_results": {"notes": ["By their coarse meshes of k-points, the list's energies can be several meV off.", "The polarisation is averaged over about 0.1 eV, and is negative since it favours the minority spin.", "Spins are parallel out to 2.68 Å, and opposed in all of the Fe–U pairs at 2.92 Å and in all at 3.05 Å.", "This is the lowest state found from 68 collinear starts. The list's distances and energies, per U or Fe atom, are from rougher runs with fewer k-points, on the structure relaxed from parallel spins. Some spins of a parallel start turned over by themselves, so there is no relaxed parallel state to compare with. The list leaves out further states, from +49 up."]}}